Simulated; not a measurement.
{"reaction": "NbCl → Nb + Cl", "what": "Loss of Cl from niobium monochloride as a radical, in the gas", "about": "Each species is calculated as one uncharged molecule in vacuum, in its lowest form found, whatever its form in a real solid, liquid or vapour. Molecules are chosen to fill series, and some have never been made.", "series": ["Loss of Cl from MCl as a radical, in the gas", "Loss of X from NbX as a radical, in the gas", "Loss of Cl from NbClₙ as a radical, in the gas"], "method": {"program": "The DFT code, in Gaussian basis sets, with all electrons and scalar relativity (X2C).", "structures": "Shapes, conformers and spins were searched with the learned potential OrbMol-v2. The lowest few of each spin were then relaxed in PBE0-D3(BJ), which also gave the harmonic vibrations. That used x2c-TZVPPall on C and H, and the energies' basis on other atoms.", "energies": "Single points on those structures, each with a search for lower electronic states, in x2c-TZVPPall (quadruple zeta from K on) with added diffuse functions, and with no counterpoise correction. Open shells are unrestricted, and so is a singlet where that lowers it. Each species has the spin that is lowest in ωB97M-V, which is the main method. ωB97M(2) is a double hybrid. Its second-order term can fail badly for a partly filled d shell, above all in the first row.", "CCSD(T)": "On restricted Hartree–Fock orbitals, in x2c-TZVPPall, plus MP2's change on going to x2c-QZVPPall with added diffuse functions. Hf to Hg instead have cc-pwCVTZ-PP and cc-pwCVQZ-PP, with core potentials. The valence is correlated, with any shells just under it, and the rest is frozen. It isn't extrapolated to a complete basis.", "thermal_terms": "An ideal gas at 1 bar, of rigid rotors with PBE0-D3(BJ)'s unscaled harmonic vibrations. The entropy of modes under about 100 cm⁻¹ is damped by Grimme's formula. Only one conformer counts, so entropies and free energies of floppy molecules are rough. All the methods share these terms, and the spin–orbit shift.", "charges_and_bond_orders": "Intrinsic charges and spin populations come from the DFT code's own form of intrinsic atomic orbitals, and bond orders are Wiberg–Mayer indices in similar orbitals.", "spin_orbit_coupling": "Only degenerate radicals' first-order lowering is counted, from their PBE0 orbitals, or for a free atom from the DFT code's built-in PBE atom."}, "check_against_measurements": "This reaction counts as unchecked, as the check had too few cases like it. On 30 measured transition metals' bond enthalpies (nearly all to F, Cl or methyl, and none of them to Zr or Hf), ωB97M-V is off by a mean of 18 kJ/mol (4.8%), and passes the marks that were set beforehand.", "check_of_the_search": "Of 139 random reactions that were searched again, with 2.5 times the effort and other random starts, 0 of 263 species and 2 of 32 saddles came out over 4 kJ/mol lower. The largest fall in a barrier was 41 kJ/mol (13%). The reaction enthalpies moved by a mean of 0.1 kJ/mol (0.04%). That leaves out 1 whose repeat hadn't ended.", "doubts": ["Nb has a degenerate ground state, whose spin–orbit lowering (about 8 kJ/mol to first order) is treated only roughly, and may be missed in part or wholly. Every method shares that error."], "products_less_reactants": {"enthalpy_at_298_K_kJ_per_mol": {"ωB97M-V": 437.1, "PBE0-D3(BJ)": 429.8, "r²SCAN-D4": 434.5, "ωB97M(2)": 439.0, "CCSD(T)": 431.7}, "agreement": "The 5 values agree on its sign. They span 9 kJ/mol, or 2% of ωB97M-V's.", "its_parts_kJ_per_mol": {"ωB97M-V electronic energy": 444.1, "spin–orbit shift": -8.1, "PBE0-D3(BJ) zero-point energy": -2.3, "heating to 298 K": 3.5}, "PBE0-D3(BJ)_entropy_at_298_K_J_per_mol_K": 91, "ωB97M-V_Gibbs_energy_at_1_bar_kJ_per_mol": {"298 K": 410, "500 K": 391, "700 K": 371}, "D3(BJ)_dispersion's_part_of_PBE0's_value_kJ_per_mol": 4.3}, "the_broken_bond_in_PBE0-D3(BJ)": {"ligand": "Cl", "distances_Å": {"Nb–Cl": 2.289}, "bond_order": 1.06, "relaxed_force_constant_N_per_m": 229, "ligand's_intrinsic_charge_e": -0.4, "ligand's_Bader_charge_e": -0.63, "electronic_energy_to_part_the_unrelaxed_fragments_kJ_per_mol": 436, "their_relaxation_afterwards_kJ_per_mol": {"the rest": 0, "the ligand": 0}}, "ceilings_on_the_rate": {"method": "A rough ceiling, as no path was searched: the equilibrium constant, times the rate at which the two products would rejoin if every collision of hard spheres 5 Å across did so, and at most kT/h. A barrier to rejoining, a change of spin or the need to line up makes the real rate lower, perhaps by powers of ten. It's the forward rate alone, in the high-pressure limit, so a small molecule at a reactor's pressure can be far slower, and a surface far faster. The rates aren't checked against measurements, and an error of 10 kJ/mol changes one 8-fold at 300 °C. The methods share their entropies, whose error can be tenfold too, and isn't in the spread.", "200 °C": {"log10_of_the_rate_per_s": {"ωB97M-V": -33.6, "PBE0-D3(BJ)": -32.7, "r²SCAN-D4": -33.3, "ωB97M(2)": -33.8, "CCSD(T)": -33.0}, "spread_across_methods_in_powers_of_ten": 1.0, "in_ωB97M-V": {"set_by": "the products' parting", "ΔH_kJ_per_mol": 439, "log10_of_the_prefactor_of_exp(−ΔH/RT)_per_s": 14.9}}, "300 °C": {"log10_of_the_rate_per_s": {"ωB97M-V": -25.1, "PBE0-D3(BJ)": -24.5, "r²SCAN-D4": -24.9, "ωB97M(2)": -25.3, "CCSD(T)": -24.6}, "spread_across_methods_in_powers_of_ten": 0.8, "in_ωB97M-V": {"set_by": "the products' parting", "ΔH_kJ_per_mol": 440, "log10_of_the_prefactor_of_exp(−ΔH/RT)_per_s": 15.0}}, "400 °C": {"log10_of_the_rate_per_s": {"ωB97M-V": -19.2, "PBE0-D3(BJ)": -18.6, "r²SCAN-D4": -19.0, "ωB97M(2)": -19.3, "CCSD(T)": -18.8}, "spread_across_methods_in_powers_of_ten": 0.7, "in_ωB97M-V": {"set_by": "the products' parting", "ΔH_kJ_per_mol": 441, "log10_of_the_prefactor_of_exp(−ΔH/RT)_per_s": 15.0}}}, "species": [{"species": "NbCl", "name": "niobium monochloride", "formula": "ClNb", "spin": "quintet", "⟨S²⟩_in_ωB97M-V": 6.006, "spins_tried": ["singlet", "triplet", "quintet"], "electronic_energies_of_other_low_spins_over_this_one_kJ_per_mol": {"broken-symmetry triplet (a mixture of spins, with ⟨S²⟩ = 2.72 in ωB97M-V)": {"ωB97M-V": 57.3, "PBE0-D3(BJ)": 66.3, "r²SCAN-D4": 58.7, "ωB97M(2)": 62.5}}, "starts_relaxed": {"by the learned potential": 26, "by DFT, until clearly higher": 3}, "in_PBE0-D3(BJ)": {"bonds_to_the_centre": [{"ligand": "Cl", "count": 1, "distances_Å": {"Nb–Cl": 2.289}, "bond_order": 1.06, "relaxed_force_constant_N_per_m": 229, "ligand's_intrinsic_charge_e": -0.4}], "centre's_charge_e": {"intrinsic": 0.4, "Bader": 0.63}, "centre's_intrinsic_spin_population": 4.01, "dipole_moment_D": 3.74, "highest_filled_level_eV": -5.39, "orbital_gap_eV": 2.77, "zero_point_energy_kJ_per_mol": 2.3, "entropy_at_298_K_J_per_mol_K": 260, "strongest_harmonic_infrared_bands_[cm⁻¹,km/mol]": [[389, 54]], "atoms_Å": "Nb 0.000 0.000 0.000; Cl -1.472 -1.699 -0.434"}}, {"species": "Nb", "name": "niobium atom", "formula": "Nb", "spin": "sextet", "⟨S²⟩_in_ωB97M-V": 8.752, "spins_tried": ["doublet", "quartet", "sextet"], "electronic_energies_of_other_low_spins_over_this_one_kJ_per_mol": {"quartet": {"ωB97M-V": 32.9, "PBE0-D3(BJ)": 68.6, "r²SCAN-D4": 65.6, "ωB97M(2)": 29.9}}, "in_PBE0-D3(BJ)": {"centre's_intrinsic_spin_population": 5.0, "dipole_moment_D": 0.0, "highest_filled_level_eV": -4.63, "orbital_gap_eV": 2.7, "zero_point_energy_kJ_per_mol": 0.0, "entropy_at_298_K_J_per_mol_K": 186, "atoms_Å": "Nb 0.000 0.000 0.000"}}, {"species": "Cl", "name": "chlorine atom", "formula": "Cl", "smiles": "[Cl]", "spin": "doublet", "⟨S²⟩_in_ωB97M-V": 0.752}], "run_times": ["search over shapes, conformers and spins, with the learned potential OrbMol-v2 (2 atoms): 9 s on 4 vCPUs (AMD EPYC).", "PBE0-D3(BJ) relaxations and vibrations, in the DFT code, 3 runs (1 to 2 atoms): 5 to 362 s each on 4 vCPUs (AMD EPYC, Intel Xeon).", "single points in four functionals, with PBE0's charges and bond orders, in the DFT code, 5 runs (1 to 2 atoms): 7 to 221 s each on 4 vCPUs (AMD EPYC, Intel Xeon).", "PBE0 single points without and with spin–orbit coupling, in the DFT code, 3 runs (1 to 2 atoms): 3 to 32 s each on 4 vCPUs (AMD EPYC).", "CCSD(T) in a triple-zeta basis, and MP2 in a quadruple-zeta one, in the DFT code, 3 runs (1 to 2 atoms): 4 to 71 s each on 4 vCPUs (AMD EPYC).", "PBE0-D3(BJ) single points of the two unrelaxed fragments, in the DFT code (1 atoms): 14 s on 4 vCPUs (AMD EPYC)."]}